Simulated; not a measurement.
{"material": "amorphous Si₆₂B₂₂C₁₀N₆ at 2.080 g/cm³", "family": "covalent amorphous films", "design": {"base": "Si", "second": "C", "second_percent": 10, "third": "B", "third_percent": 22, "fourth": "N", "fourth_percent": 6, "packing": 85}, "nominal_atomic_percent": {"B": 22.0, "C": 10.0, "N": 6.0, "Si": 62.0}, "method": "One cell of this glass, which learned potentials quenched from the melt and DFT then relaxed. One cell's values scatter about the glass's. Springs hindered gas molecules from forming while it was hot, and where there is Si they also hinder any O from bonding to C or H. The density is an input. So fast a quench leaves far more dangling bonds than a real film has, and the composition may really crystallise or unmix. VASP then calculated the cells in r²SCAN+rVV10 at one k-point, without spin. A cell counts as relaxed if no force is over 0.15 eV/Å. A learned potential proposes how the ions follow a strain or a field, and directions in which it slides are pinned. That can leave one cell's modulus a fifth too high. The moduli are Voigt's averages, an upper bound. Neighbours are counted within 0.4 Å of the sum of their covalent radii but not across four-membered rings, and their means are over the atoms other than hydrogen. The mean bond length averages each kind of bond's median, and leaves out bonds to hydrogen. The formation energy is from the elements' crystals and molecules, whose runs had their own cutoff and k-meshes, with no correction. The electrons' responses are plain r²SCAN's. The spectrum is of independent electrons on a finer mesh, with the empty bands raised by HSE06's shift. The index is at 633 nm, from ε∞ in a finite field, with that spectrum's dispersion. A defect's absorption can pull a cell's index below √ε∞.", "check_against_measurements": {"summary": "Against measurements on deposited films, at their measured densities, this method's mean error, and its root-mean-square error in a change, were: Young's modulus 15% high and 31% (9 cases, and 4 with no value); index 31% high and 76% (10 cases, and 7 with no value); dielectric constant κ 4% low and 23% (13 cases, and 1 with no value). Over amorphous materials of all sorts, they were 1% high and 2% for 50 bond lengths, and 1% high and 13% for 53 coordination numbers. The index did no better than predicting no change. No formation energy or thermal conductivity was compared.", "properties": {"Young's modulus": {"bar": "missed, with an error in a change of 31%, against a bar of 22% and 143% for predicting no change", "least_change_taken_as_resolved": "37%"}, "dielectric constant κ": {"bar": "missed, with an error in a change of 23%, against a bar of 15% and 40% for predicting no change", "least_change_taken_as_resolved": "27%"}, "mean bond length": {"bar": "missed, with an error in a change of 2.7% among films, against a bar of 2% and 22% for predicting no change", "least_change_taken_as_resolved": "4%"}, "mean coordination number": {"bar": "missed, with an error in a change of 13% (15% among films), against a bar of 10% and 69% for predicting no change", "least_change_taken_as_resolved": "17%"}}, "failed": {"refractive index": "an error in a change of 76%, against a bar of 3.5% and 18% for predicting no change"}}, "atoms_in_the_cell": {"B": 22, "C": 10, "N": 6, "Si": 62}, "density_g_per_cm3": 2.08, "youngs_modulus_gpa": 106.324, "mean_coordination": 3.84, "mean_bond_length_angstrom": 2.096, "formation_energy_ev_per_atom": 0.301, "pressure_gpa": -4.005, "bulk_modulus_gpa": 64.674, "shear_modulus_gpa": 43.362, "failures": [], "structure_from_the_learned_potential": {"cubic_cell_side_angstrom": 12.035, "positions_angstrom": {"B": [[2.702, 10.438, 1.076], [5.976, 1.908, 5.21], [5.963, 0.323, 4.964], [8.825, 4.305, 7.151], [5.807, 3.268, 7.986], [9.089, 5.552, 9.973], [9.51, 5.324, 8.298], [7.18, 8.249, 10.764], [4.54, 1.065, 5.646], [5.036, 2.273, 6.724], [2.908, 7.016, 6.77], [3.253, 12.033, 6.101], [10.401, 4.532, 9.66], [11.847, 1.99, 7.509], [1.067, 0.002, 1.735], [3.011, 3.48, 0.811], [8.261, 3.934, 5.705], [4.847, 8.174, 9.346], [10.357, 1.764, 0.984], [5.069, 6.37, 10.114], [5.807, 10.443, 8.779], [4.625, 0.549, 7.44]], "C": [[2.921, 9.467, 11.882], [1.81, 11.651, 0.452], [4.646, 3.817, 7.131], [3.024, 4.258, 11.473], [5.859, 11.896, 8.201], [5.969, 7.57, 10.195], [3.436, 6.327, 8.091], [3.149, 0.006, 7.658], [10.265, 1.327, 2.497], [4.509, 9.699, 9.278]], "N": [[1.765, 11.068, 9.601], [0.598, 1.487, 8.445], [4.526, 11.968, 11.185], [2.562, 1.653, 10.257], [4.235, 6.867, 8.967], [3.127, 2.054, 0.999]], "Si": [[2.016, 6.992, 2.436], [1.939, 0.644, 8.965], [11.202, 11.674, 2.627], [0.616, 3.355, 2.449], [6.484, 5.075, 0.751], [9.666, 10.477, 1.26], [11.172, 11.247, 5.057], [8.119, 11.864, 10.074], [6.818, 8.42, 5.481], [7.656, 9.622, 9.316], [7.299, 2.425, 6.837], [7.843, 7.93, 3.297], [0.642, 9.417, 5.312], [5.852, 0.578, 10.12], [11.122, 3.592, 0.736], [10.239, 3.27, 8.199], [8.592, 8.77, 7.18], [9.696, 4.865, 2.305], [8.901, 10.9, 6.074], [4.132, 7.799, 3.203], [10.198, 8.324, 0.445], [9.402, 0.376, 11.969], [7.596, 10.11, 2.31], [1.86, 5.734, 11.331], [7.709, 0.313, 7.757], [11.06, 2.413, 3.858], [8.783, 7.212, 10.98], [2.478, 4.679, 2.439], [0.036, 4.395, 10.732], [2.119, 1.541, 2.433], [9.993, 4.313, 4.648], [7.753, 4.442, 10.847], [4.528, 10.162, 11.192], [2.527, 1.694, 4.802], [0.043, 8.512, 11.103], [6.348, 9.15, 0.371], [10.357, 6.983, 7.488], [3.094, 0.86, 11.718], [0.166, 1.317, 5.56], [1.727, 8.592, 7.318], [3.545, 10.086, 2.838], [3.004, 4.456, 7.965], [2.028, 7.852, 0.2], [6.065, 7.252, 1.815], [7.61, 3.665, 2.249], [0.06, 7.494, 3.882], [6.712, 3.633, 4.461], [11.51, 5.931, 5.604], [2.535, 10.723, 4.768], [2.904, 10.34, 8.46], [7.0, 10.7, 4.576], [4.829, 4.648, 11.153], [4.934, 4.804, 5.493], [2.179, 3.346, 10.05], [4.599, 7.192, 5.486], [0.162, 7.656, 8.873], [2.884, 4.083, 4.629], [1.717, 5.386, 6.186], [1.438, 10.405, 11.136], [8.396, 1.341, 1.935], [10.052, 7.208, 2.536], [6.035, 3.0, 9.953]]}}, "structure_relaxed_by_dft": {"cubic_cell_side_angstrom": 12.035, "positions_angstrom": {"B": [[2.679, 10.417, 1.05], [6.141, 1.946, 5.308], [6.082, 0.39, 4.938], [8.628, 4.13, 7.211], [5.781, 3.304, 8.099], [9.1, 5.522, 9.987], [9.486, 5.228, 8.274], [7.174, 8.163, 10.801], [4.698, 1.117, 5.733], [5.151, 2.339, 6.811], [2.897, 6.995, 6.802], [3.348, 0.082, 6.078], [10.375, 4.456, 9.632], [11.884, 1.981, 7.468], [0.994, 12.029, 1.719], [3.035, 3.395, 0.872], [8.297, 4.162, 5.631], [4.814, 8.154, 9.393], [10.444, 1.754, 0.955], [5.005, 6.323, 10.184], [5.816, 10.396, 8.782], [4.682, 0.54, 7.484]], "C": [[2.908, 9.471, 11.831], [1.765, 11.617, 0.446], [4.68, 3.89, 7.167], [2.966, 4.184, 11.55], [5.894, 11.868, 8.231], [5.915, 7.513, 10.227], [3.393, 6.31, 8.152], [3.187, 0.043, 7.643], [10.254, 1.375, 2.539], [4.498, 9.674, 9.241]], "N": [[1.762, 11.095, 9.549], [0.64, 1.611, 8.482], [4.544, 11.922, 11.181], [2.591, 1.626, 10.277], [4.138, 6.855, 9.071], [3.172, 1.966, 1.035]], "Si": [[1.971, 6.956, 2.342], [1.957, 0.679, 8.941], [11.157, 11.692, 2.629], [0.615, 3.264, 2.465], [6.409, 5.081, 0.748], [9.598, 10.523, 1.272], [11.16, 11.244, 5.045], [8.156, 11.826, 10.077], [6.776, 8.432, 5.457], [7.652, 9.569, 9.349], [7.363, 2.482, 7.066], [7.842, 7.905, 3.295], [0.688, 9.464, 5.206], [5.884, 0.541, 10.153], [11.177, 3.574, 0.716], [10.242, 3.234, 8.136], [8.536, 8.78, 7.182], [9.707, 4.882, 2.234], [8.895, 10.89, 6.065], [4.104, 7.754, 3.175], [10.188, 8.405, 0.411], [9.448, 0.392, 11.938], [7.55, 10.049, 2.295], [1.809, 5.621, 11.522], [7.752, 0.305, 7.788], [11.028, 2.48, 3.905], [8.816, 7.207, 10.984], [2.482, 4.615, 2.449], [0.019, 4.298, 10.667], [2.126, 1.448, 2.446], [10.005, 4.46, 4.584], [7.675, 4.508, 10.802], [4.528, 10.122, 11.164], [2.497, 1.641, 4.811], [0.015, 8.56, 11.054], [6.319, 9.12, 0.347], [10.251, 6.943, 7.438], [3.114, 0.812, 11.72], [0.141, 1.308, 5.559], [1.737, 8.631, 7.254], [3.606, 10.046, 2.775], [3.006, 4.439, 8.003], [2.04, 7.832, 0.074], [6.052, 7.243, 1.814], [7.599, 3.72, 2.234], [0.071, 7.518, 3.83], [6.746, 3.675, 4.45], [11.548, 5.984, 5.587], [2.628, 10.808, 4.703], [2.921, 10.367, 8.429], [7.004, 10.718, 4.54], [4.762, 4.602, 11.217], [4.926, 4.797, 5.498], [2.159, 3.297, 10.065], [4.574, 7.188, 5.48], [12.002, 7.945, 8.712], [2.89, 4.046, 4.642], [1.716, 5.353, 6.187], [1.431, 10.425, 11.077], [8.475, 1.436, 1.891], [10.046, 7.233, 2.485], [6.0, 2.962, 10.037]]}}, "run_times": ["melt and quenches on learned NEPs in LAMMPS, and an anneal on PET-MAD-S 1.6, 6 runs (100 atoms): 4,458 to 4,557 s each on 4 vCPUs (AMD EPYC).", "r²SCAN+rVV10 relaxation in VASP, 6 runs (100 atoms): 500 to 1,264 s each on 16 vCPUs (AMD EPYC, Intel Xeon).", "r²SCAN response to a field in VASP, with no result, 2 runs: 129 to 2,386 s each on 16 vCPUs (AMD EPYC, Intel Xeon).", "r²SCAN+rVV10 elastic constants in VASP, 6 runs (100 atoms): 752 to 1,922 s each on 16 vCPUs (AMD EPYC, Intel Xeon).", "HSE06 levels in VASP, 4 runs (100 atoms): 88 to 134 s each on 16 vCPUs (AMD EPYC, Intel Xeon).", "r²SCAN optical spectrum in VASP, 4 runs (100 atoms): 376 to 672 s each on 16 vCPUs (AMD EPYC, Intel Xeon).", "r²SCAN response to a field in VASP, 2 runs (100 atoms): 1,163 to 2,848 s each on 16 vCPUs (AMD EPYC, Intel Xeon).", "r²SCAN+rVV10 force constants in VASP, 2 runs (100 atoms): 496 to 569 s each on 16 vCPUs (Intel Xeon)."]}